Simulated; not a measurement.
{"formula": "Au3Sb", "space_group": "Pm-3m", "property": "Mössbauer parameters", "of": {"nucleus": "121Sb"}, "method": {"name": "r²SCAN", "program": "dft", "known_error": "In our tests its isomer shifts missed 16 measured ones by 0.5 mm/s on average, and its quadrupole couplings missed 83 measured ones of various elements, three of them Sb's, by 10% in the median."}, "notes": ["The parameters are for atoms at rest. Velocities are for the γ ray of 37.13 keV.", "The isomer shift is against InSb, from the density at the nucleus by a straight line that is fitted to the measured shifts of 16 sites. In our tests that line put InSb itself at +0.47 mm/s, and not at zero. How well it ranks similar crystals hasn't been tested.", "The values leave out spin–orbit coupling."], "structure": {"cell": {"a": 4.269}, "sites": [["Au", "3c", 0, 0.5, 0.5], ["Sb", "1a", 0, 0, 0]], "relaxed_in": "r²SCAN", "starting_structure": "a calculated one from the Alexandria database"}, "values": {"sites": {"Sb": {"isomer_shift_mm_per_s": -3.77, "quadrupole_coupling_mm_per_s": 0}}}, "ground_state": {"method": "r²SCAN", "program": "dft", "energy_above_hull_meV_per_atom": 144, "magnetic_order": "none"}, "notes_on_the_results": {"notes": ["By Löwdin's projections, Sb's valence shell holds 1.89 s and 3.48 p electrons. These counts move charge from anions to cations, so they compare only between sites with like neighbours, and to about 0.03 electron. In a few test crystals an s electron was worth about −19 mm/s of shift, and a p electron +1.", "The remaining notes are on the crystal's structure and ground state.", "Another structure of this formula, one from Alexandria in space group Pnma, lies 74 meV per atom below the crystal."]}, "run_times": {"this_property": ["r²SCAN single point with electric field gradients, 2 runs (4 atoms): 12 s (5,324 k-points) and 36 s (13,500 k-points) on 4 vCPUs (Intel Xeon).", "r²SCAN single point (4 atoms, 2,916 k-points): 10 s on 4 vCPUs (Intel Xeon).", "Together these used 3.9 vCPU-minutes."]}}